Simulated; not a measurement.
{"formula": "CdZnO2", "space_group": "Cm", "property": "relaxed structure and formation energy", "method": {"name": "r²SCAN", "program": "dft", "known_error": "On oxides and halides in our tests, it missed measured formation enthalpies by 0.07 eV per atom and volumes by 1% on average. Its competing phases and elements may have used any of our builds. Put on one zero, their energies agreed within 0.13 meV per atom in nine of ten, but about one magnetic run in fifty ended in another state."}, "notes": ["A learned potential took the relaxation's first steps, and DFT finished it. No distortion of lower symmetry was looked for, except any that an order of spins or orbitals brings, so the crystal may be unstable against one.", "The hull is built from a list of measured and predicted phases of these elements, in the same method. Most of those were relaxed by a learned potential and then loosely by DFT, which in a few left the potential's cell as it was.", "A label such as Cd1 counts that element's sites, in the structure's order.", "The formation energy is relative to hcp Cd, hcp Zn and O₂ molecules.", "The gap of an oxide of Zn, Cd, In or tetravalent Sn in r²SCAN is often half the real one."], "caution": "Some of these results are doubtful; see the notes after them.", "values": {"formation_energy_eV_per_atom": -1.351, "energy_above_hull_meV_per_atom": 95, "cohesive_energy_eV_per_atom": 3.41, "band_gap_eV": 0.29, "gap_is_direct": false, "least_direct_gap_eV": 0.49, "density_g_per_cm3": 6.89, "volume_Å3_per_atom": 12.64, "magnetic_order": "none", "dimensions_of_bonding": 3, "is_polar": true, "nearest_neighbours_Å": {"Zn–O": 1.92, "Cd–O": 2.19}, "neighbours": {"Cd1": "6 O (2 at 2.25, 2 at 2.37 and 2 at 2.42 Å), 1 Zn at 2.95 Å and 3 Cd (1 at 3.06 and 2 at 3.09 Å) [CdO₆ trigonal prism]", "Cd2": "5 O (1 at 2.19, 2 at 2.25 and 2 at 2.40 Å), 1 Zn at 2.92 Å and 3 Cd (1 at 3.06 and 2 at 3.09 Å) [CdO₅ square pyramid]", "Zn1 and Zn2": "4 O at 1.92 to 2.05 Å and 1 Cd at 2.92 to 2.95 Å [ZnO₄ tetrahedron, angles 98 to 120°]", "O1": "2 Zn at 2.02 Å and 3 Cd (1 at 2.19 and 2 at 2.42 Å)", "O2": "2 Zn at 1.92 and 1.93 Å (119° apart) and 2 Cd at 2.25 Å", "O3": "1 Zn at 1.92 Å and 4 Cd (2 at 2.25 and 2 at 2.37 Å)", "O4": "3 Zn (1 at 2.02 and 2 at 2.05 Å) and 2 Cd at 2.40 Å"}, "shortest_distances_of_other_pairs_Å": {"Zn–Zn": 3.09}, "lowest_mixture_of_other_formulas": [{"formula": "CdO", "space_group": "Fm-3m", "share_of_atoms": 0.5, "formation_energy_eV_per_atom": -1.257, "structure_is_from": "the Materials Project"}, {"formula": "ZnO", "space_group": "P6_3mc", "share_of_atoms": 0.5, "formation_energy_eV_per_atom": -1.636, "structure_is_from": "the Materials Project"}], "energy_above_that_mixture_meV_per_atom": 95}, "structure": {"cell": {"a": 12.06, "b": 3.093, "c": 6.164, "beta": 118.42}, "sites": [["Cd", "2a", 0, 0, 0], ["Cd", "2a", 0.2427, 0, 0.4945], ["Zn", "2a", 0.4822, 0, 0.4827], ["Zn", "2a", 0.7556, 0, 1.0006], ["O", "2a", 0.3278, 0, 0.8971], ["O", "2a", 0.5751, 0, 0.8389], ["O", "2a", 0.5895, 0, 0.3316], ["O", "2a", 0.8548, 0, 0.3721]], "relaxed_in": "r²SCAN", "before_relaxation": {"source": "a calculated one from the Alexandria database", "space_group": "Cm", "cell": {"a": 12.249, "b": 3.145, "c": 6.289, "beta": 118.44}, "sites": [["Cd", "2a", 0, 0, 0], ["Cd", "2a", 0.241, 0, 0.4941], ["Zn", "2a", 0.4809, 0, 0.4831], ["Zn", "2a", 0.7552, 0, 0.9994], ["O", "2a", 0.3263, 0, 0.8944], ["O", "2a", 0.574, 0, 0.8384], ["O", "2a", 0.5878, 0, 0.3311], ["O", "2a", 0.8534, 0, 0.3693]]}}, "notes_on_the_results": {"notes": ["With a gap as narrow as this crystal's, r²SCAN can put the wrong valley lowest, as it does in Ge.", "Through its 6 O, Cd1 shares faces with 2 Cd, edges with 1 Cd and 1 Zn, and corners with 4 Cd (Cd–O–Cd 100 to 141°) and 8 Zn. Through its 5 O, Cd2 shares edges with 3 Cd and 1 Zn, and corners with 4 Cd (Cd–O–Cd 100 to 141°) and 8 Zn. Through its 4 O, each Zn shares an edge with 1 Cd, and corners with 8 Cd and 5 Zn (Zn–O–Zn 98 to 119°).", "Another structure of this formula, one from Alexandria in space group Pna2_1, lies 54 meV per atom below the crystal. That structure has a formation energy of −1.405 eV per atom and 13.8 Å³ per atom, and is listed with 16 atoms in its primitive cell. On its own mesh of k-points, that structure's gap is 0.5 eV in r²SCAN (a full calculation, which looks between those k-points, may find it up to 1 eV narrower, or closed).", "No moments survive from a start with parallel spins.", "The band gap is indirect, from the zone-boundary point k = (1, 0, −0.5) to Γ. The least direct gap lies at Γ. Here k is in the reciprocal axes of the conventional cell."]}, "run_times": {"relaxation_and_ground_state": ["The learned potential PET-MAD, first guess at the structure, which DFT may not use (8 atoms): 11 s on 4 vCPUs (Intel Xeon).", "r²SCAN single point, 4 runs (8 atoms): from 5 s (120 k-points, light settings) to 18 s (96 k-points, spin-polarised) on 4 vCPUs, summing to 42 s.", "r²SCAN relaxation (8 atoms, 200 k-points, 5 steps): 13 s on 16 vCPUs (AMD EPYC).", "r²SCAN single point with band energies (8 atoms, 225 k-points, bands at 314 k-points): 12 s on 16 vCPUs (Intel Xeon).", "r²SCAN single point with band energies (8 atoms, 225 k-points, bands at 10 k-points): 12 s on 4 vCPUs (Intel Xeon).", "Together these used 11 vCPU-minutes."]}}